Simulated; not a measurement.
{"formula": "Y2Mn3FeGe4", "space_group": "P-4m2", "property": "electric field gradients and quadrupole couplings", "method": {"name": "r²SCAN", "program": "dft", "known_error": "In our tests on 74 crystals, none a known magnet or with a U, 83 quadrupole couplings lay typically 10% from the measured ones, but small ones can be far off, and in four salts with nearly degenerate d orbitals Fe's Mössbauer splittings were mostly 1.6 to 3 times too large."}, "notes": ["The gradients are for atoms at rest. Vzz is the tensor's principal value of largest size. A coupling is the size of eQVzz/h, for the isotope's tabulated quadrupole moment Q (Stone, IAEA, INDC(NDS)-0833, 2021). A site's number counts its element's sites in the structure's order.", "The gradients are those of the magnetic state, whose order, uneven filling of the orbitals or slight distortion can give a site a gradient or an asymmetry that the structure's symmetry forbids. Where it makes a site's atoms differ, the largest is given. An NQR line leaves out the hyperfine field of that order, which would split it.", "The remaining notes are on the crystal's structure and ground state.", "r²SCAN puts the magnetic metals Cr, Fe and Co too low in energy beside many of their compounds, so one that has been made can seem unstable, most of all where that element is among its competing phases.", "r²SCAN can give a metal moments that are too large, or that the real one lacks, and can choose the wrong order."], "caution": "Some of these results are doubtful; see the notes after them.", "values": {"sites": {"Y": {"Vzz_1e21_V_per_m2": -1.44, "asymmetry": 0.17}, "Mn1": {"Vzz_1e21_V_per_m2": 0.2, "asymmetry": 0.0, "Vzz_axis": "along c", "isotope": "55Mn", "quadrupole_coupling_size_MHz": 1.63, "highest_NQR_line_MHz": 0.488}, "Mn2": {"Vzz_1e21_V_per_m2": 0.49, "asymmetry": 0.0, "Vzz_axis": "along c", "isotope": "55Mn", "quadrupole_coupling_size_MHz": 3.93, "highest_NQR_line_MHz": 1.18}, "Mn3": {"Vzz_1e21_V_per_m2": 1.82, "asymmetry": 0.0, "Vzz_axis": "along c", "isotope": "55Mn", "quadrupole_coupling_size_MHz": 14.6, "highest_NQR_line_MHz": 4.37}, "Fe": {"Vzz_1e21_V_per_m2": 1.46, "asymmetry": 0.0}, "Ge1": {"Vzz_1e21_V_per_m2": 9.49, "asymmetry": 0.05, "isotope": "73Ge", "quadrupole_coupling_size_MHz": 45.0, "highest_NQR_line_MHz": 7.5}, "Ge2": {"Vzz_1e21_V_per_m2": 6.85, "asymmetry": 0.03, "isotope": "73Ge", "quadrupole_coupling_size_MHz": 32.5, "highest_NQR_line_MHz": 5.41}}}, "structure": {"cell": {"a": 4.03, "c": 10.865}, "sites": [["Y", "2g", 0, 0.5, 0.2551], ["Mn", "1a", 0, 0, 0], ["Mn", "1b", 0.5, 0.5, 0], ["Mn", "1c", 0.5, 0.5, 0.5], ["Fe", "1d", 0, 0, 0.5], ["Ge", "2g", 0, 0.5, 0.6309], ["Ge", "2g", 0, 0.5, 0.8615]], "relaxed_in": "r²SCAN", "starting_structure": "a guess, made by putting other elements into another crystal's structure, and relaxing or resizing it with learned potentials"}, "ground_state": {"method": "r²SCAN", "program": "dft", "energy_above_hull_meV_per_atom": 2, "magnetic_order": "ferrimagnetic"}, "notes_on_the_results": {"notes": ["By Löwdin's projections, Mn1's d orbitals hold 5.63 electrons, and dxy + dx²−y² − (dxz + dyz)/2 − dz² is −0.02, with z along the axis of Vzz; Mn2's d orbitals hold 5.62 electrons, and dxy + dx²−y² − (dxz + dyz)/2 − dz² is −0.02, with z along the axis of Vzz; Mn3's d orbitals hold 5.72 electrons, and dxy + dx²−y² − (dxz + dyz)/2 − dz² is +0.10, with z along the axis of Vzz. These counts move charge from anions to cations, so they compare only between sites with like neighbours, and to about 0.03 electron. A positive imbalance makes Vzz more positive, but uneven p orbitals, which aren't counted, often outweigh it.", "At Y, Fe, Ge1 and Ge2, a coarser mesh of k-points may change the gradient by up to a quarter, or by 0.04 × 10²¹ V/m² where it is small."]}, "run_times": {"this_property": ["r²SCAN single point with electric field gradients, 2 runs (10 atoms, spin-polarised): 50 s (968 k-points) and 2.2 min (2,250 k-points) on 16 vCPUs (AMD EPYC).", "r²SCAN single point (10 atoms, 486 k-points, spin-polarised): 2.4 min on 4 vCPUs (AMD EPYC).", "Together these used 58 vCPU-minutes."]}}